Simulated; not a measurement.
{"material": "Pd₂Al with Cu on 2 of 16 Pd sites", "family": "alloyed compounds of solder joints and wire bonds", "design": {"compound": "Pd2Al", "pad_additive": "Cu", "pad_percent": 10, "solder_additive": "none", "solder_percent": 20}, "formula": "Pd7CuAl4", "started_from": "a structure of the plain compound from a list of calculated crystals, which a learned potential may have relaxed", "space_group_of_that_start": "Pnma", "method": "r²SCAN, at 0 K, with the cell and atoms relaxed and without spin–orbit coupling", "check_against_measurements": {"summary": "For plain compounds the change of volume passed its check against diffraction, where differences between two missed by 1.6 percentage points (root mean square, 106 crystals), or 2.1 for those of Fe and Co (19). So did an additive's effect on it in alloys without Fe or Co, missing by 0.8 in 10 series. The heat was compared with calorimetry on 52 crystals, and on 11 additions, whose effects it missed by 3.7 kJ for each mole of atoms, against a bar of 2.5, and the energy above rivals is unchecked.", "properties": {"change of volume": {"bar": "missed, with an error in an additive's effect of 1.01 percentage points in alloys with Fe or Co, the only ones that missed, against a bar of 1 and 1.7 for predicting no change", "least_change_taken_as_resolved": "2.2 percentage points"}, "heat of reaction": {"bar": "missed, with an error in a change of 11 kJ for each mole of atoms, against a bar of 8 and 27 for predicting no change", "least_change_taken_as_resolved": "11.1 kJ/mol of atoms"}}}, "warnings": "The compound is in the lowest of the ordered structures that were tried, which isn't always the one that is known, and it may form only when hot or under pressure. Most measured compounds of Cu, Ni, Fe and Co give out more heat than is calculated, so a positive heat needn't mean that one doesn't form. The rivals are the elements and a list of binary compounds, calculated in the same way, with no solid solutions or ternary compounds. Phonons aren't tested.", "volume_change_on_forming_from_the_solid_elements_percent": -5.67, "heat_of_formation_kJ_per_mole_of_atoms": -75.25, "energy_above_its_rivals_kJ_per_mole_of_atoms": 0.41, "rivals_lowest_mixture_by_shares_of_the_atoms": {"Cu": 0.083, "Pd2Al": 0.75, "PdAl": 0.167}, "largest_move_of_an_atom_on_relaxing_angstrom": 0.17, "largest_strain_of_the_cells_shape_percent": 1.8, "passes_the_test_of_stability": true, "test_of_stability": "On relaxing, no atom moves by over 0.6 Å and the cell's shape strains by at most 12%. The crystal also lies at most 5 kJ for each mole of atoms above its rivals, or, if the compound without additives already lies above its own rivals, at most 5 kJ more than that.", "volume_cubic_angstrom_per_atom": 14.114, "density_g_per_cm3": 8.985, "structure_before_relaxing": {"cell_angstrom": [[5.3947, 0.0, 0.0], [0.0, 4.049, 0.0], [0.0, 0.0, 7.7619]], "symbols": ["Al", "Al", "Al", "Al", "Cu", "Pd", "Pd", "Pd", "Pd", "Pd", "Pd", "Pd"], "fractional_positions": [[0.69969, 0.5, 0.6077], [0.30032, 0.0, 0.3923], [0.19969, 0.5, 0.8923], [0.80032, 0.0, 0.1077], [0.04028, 0.5, 0.21001], [0.95972, 0.0, 0.78999], [0.54028, 0.5, 0.28999], [0.45972, 0.0, 0.71001], [0.16647, 0.5, 0.56549], [0.83353, 0.0, 0.43451], [0.66647, 0.5, 0.93451], [0.33353, 0.0, 0.06549]]}, "structure_after_relaxing": {"cell_angstrom": [[5.3378, -0.0, 0.0748], [-0.0, 4.067, 0.0], [0.1064, 0.0, 7.8034]], "symbols": ["Al", "Al", "Al", "Al", "Cu", "Pd", "Pd", "Pd", "Pd", "Pd", "Pd", "Pd"], "fractional_positions": [[0.69442, 0.5, 0.60167], [0.33009, 0.0, 0.40051], [0.18342, 0.5, 0.89424], [0.79441, 0.0, 0.10187], [0.05509, 0.5, 0.22635], [0.95182, 0.0, 0.78624], [0.55386, 0.5, 0.28281], [0.45427, 0.0, 0.71349], [0.16877, 0.5, 0.56313], [0.85319, 0.0, 0.42416], [0.65527, 0.5, 0.93198], [0.3054, 0.0, 0.07351]]}, "additives_sites": "One ordered arrangement, the lowest that the learned potential PET-MAD found on relaxing candidates. It also gave the starting volume.", "unused_percentage": "Where the design's additive is \"none\", nothing is added, and the percentage beside it has no effect.", "run_times": ["search of arrangements with the learned potential PET-MAD (24 atoms): 48 s on 16 vCPUs (AMD EPYC).", "r²SCAN relaxation of the cell, 2 runs (12 atoms): 85 to 426 s each on 16 vCPUs (AMD EPYC, Intel Xeon).", "r²SCAN bands in the DFT code (12 atoms): 44 s on 16 vCPUs (AMD EPYC)."]}